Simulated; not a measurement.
{"formula": "Nb3Mn5Co3Al", "space_group": "P3m1", "property": "relaxed structure and formation energy", "method": {"name": "r²SCAN", "program": "dft", "known_error": "On magnetic metals in our tests, it missed measured formation enthalpies by 0.08 eV per atom and volumes by 2% on average. Its competing phases and elements may have used any of our builds. Put on one zero, their energies agreed within 0.13 meV per atom in nine of ten, but about one magnetic run in fifty ended in another state."}, "notes": ["A learned potential took the relaxation's first steps, and DFT finished it. No distortion of lower symmetry was looked for, except any that an order of spins or orbitals brings, so the crystal may be unstable against one.", "The hull is built from a list of measured and predicted phases of these elements, in the same method. Most of those were relaxed by a learned potential and then loosely by DFT, which in a few left the potential's cell as it was.", "In our tests the cohesive energies of 22 transition metals missed by 0.4 eV per atom on average, and a compound carries its elements' errors in proportion.", "The states at the Fermi level are averaged over about 0.1 eV.", "A label such as Nb1 counts that element's sites, in the structure's order.", "Our list of phases has no other structure of this formula, so none was compared.", "r²SCAN puts the magnetic metals Cr, Fe and Co too low in energy beside many of their compounds, so one that has been made can seem unstable, most of all where that element is among its competing phases. In our tests, the formation energies of CoSb, Co₂P, Zr₂Co, HfCo₂, FeGe, FeSi and Cr₃Si lay about 0.1 to 0.2 eV per atom above measured ones, but those of Pt's alloys with Cr or Fe (CrPt₃, FePt, FePt₃ and Fe₃Pt) lay about as far below.", "r²SCAN can give a metal moments that are too large, or that the real one lacks, and can choose the wrong order."], "caution": "Some of these results are doubtful; see the notes after them.", "structure": {"cell": {"a": 4.864, "c": 7.759}, "sites": [["Nb", "1a", 0, 0, 0], ["Nb", "1a", 0, 0, 0.3535], ["Nb", "1b", "1/3", "2/3", 0.4904], ["Mn", "1c", "2/3", "1/3", 0.4107], ["Mn", "1c", "2/3", "1/3", 0.9291], ["Mn", "3d", 0.8375, 0.1625, 0.6741], ["Co", "3d", 0.4938, 0.5062, 0.1722], ["Al", "1b", "1/3", "2/3", 0.8702]], "relaxed_in": "r²SCAN", "before_relaxation": {"source": "a calculated one, made by putting other elements into a structure from the Materials Project or the Crystallography Open Database and relaxing it with the learned potential PET-OMat", "space_group": "P3m1", "cell": {"a": 4.774, "c": 7.768}, "sites": [["Nb", "1a", 0, 0, 0], ["Nb", "1a", 0, 0, 0.3692], ["Nb", "1b", "1/3", "2/3", 0.5084], ["Mn", "1c", "2/3", "1/3", 0.4307], ["Mn", "1c", "2/3", "1/3", 0.9322], ["Mn", "3d", 0.8381, 0.1619, 0.6887], ["Co", "3d", 0.4971, 0.5029, 0.185], ["Al", "1b", "1/3", "2/3", 0.8798]]}}, "values": {"formation_energy_eV_per_atom": -0.095, "energy_above_hull_meV_per_atom": 151, "cohesive_energy_eV_per_atom": 4.53, "band_gap_eV": 0.0, "states_at_fermi_level_per_eV_per_atom": 0.7, "unenhanced_sommerfeld_coefficient_mJ_per_K2_per_mol_of_atoms": 1.64, "density_g_per_cm3": 7.91, "volume_Å3_per_atom": 13.25, "magnetic_order": "antiferromagnetic", "kind_of_order_is_decided_in_this_method": true, "net_moment_μB_per_formula_unit": 0.0, "dimensions_of_bonding": 3, "is_polar": true, "nearest_neighbours_Å": {"Co–Co": 2.34, "Mn–Co": 2.35, "Mn–Mn": 2.37, "Co–Al": 2.71, "Nb–Nb": 2.74, "Nb–Co": 2.78}, "neighbours": {"Nb1": "1 Nb at 2.74 Å, 6 Co at 2.78 Å, 6 Mn (3 at 2.86 and 3 at 2.88 Å) and 3 Al at 2.98 Å", "Nb2": "4 Nb (1 at 2.74 and 3 at 3.00 Å), 6 Co at 2.81 Å and 6 Mn at 2.84 Å", "Nb3": "3 Co at 2.81 Å, 9 Mn (6 at 2.82 and 3 at 2.88 Å), 1 Al at 2.95 Å and 3 Nb at 3.00 Å", "Mn1": "3 Co at 2.35 Å, 3 Mn at 2.50 Å and 6 Nb (3 at 2.84 and 3 at 2.88 Å) [icosahedron]", "Mn2": "3 Co at 2.38 Å, 3 Mn at 2.45 Å, 3 Al at 2.85 Å and 3 Nb at 2.86 Å [icosahedron]", "Mn3": "6 Mn at 2.37 to 2.50 Å, 4 Nb (2 at 2.82, 1 at 2.84 and 1 at 2.88 Å) and 2 Al at 2.87 Å [icosahedron]", "Co": "4 Co (2 at 2.34 and 2 at 2.52 Å), 2 Mn at 2.35 and 2.38 Å, 1 Al at 2.71 Å and 5 Nb (2 at 2.78 and 3 at 2.81 Å) [icosahedron]", "Al": "3 Co at 2.71 Å, 9 Mn (3 at 2.85 and 6 at 2.87 Å) and 4 Nb (1 at 2.95 and 3 at 2.98 Å)"}, "lowest_mixture_of_other_formulas": [{"formula": "Mn2Co", "space_group": "I4/mmm", "share_of_atoms": 0.625, "formation_energy_eV_per_atom": -0.227, "structure_is_from": "our own calculations"}, {"formula": "Nb2Al", "space_group": "P4_2/mnm", "share_of_atoms": 0.188, "formation_energy_eV_per_atom": -0.349, "structure_is_from": "the Materials Project"}, {"formula": "Nb", "share_of_atoms": 0.104}, {"formula": "Co2NbAl", "space_group": "Fm-3m", "share_of_atoms": 0.083, "formation_energy_eV_per_atom": -0.458, "structure_is_from": "the Materials Project"}], "energy_above_that_mixture_meV_per_atom": 151}, "notes_on_the_results": {"notes": ["The formation energy is relative to bcc Nb, antiferromagnetic δ-Mn (lower in r²SCAN than its usual form), ferromagnetic fcc Co (lower in r²SCAN than its usual form) and fcc Al.", "In its magnetic order, a distortion strains the crystal by up to 0.3% and shifts atoms by up to 0.03 Å, which is averaged out in the structure that is given."]}, "run_times": {"relaxation_and_ground_state": ["The learned potential PET-OMat, first guess at the structure, which DFT may not use (12 atoms): 8 s on 4 vCPUs (Intel Xeon).", "r²SCAN single point, 5 runs (12 atoms, spin-polarised): from 95 s (75 k-points) to 3.5 min (288 k-points, light settings) on 4 vCPUs (Intel Xeon), summing to 12 min.", "r²SCAN relaxation (12 atoms, 288 k-points, spin-polarised, 10 steps): 8.0 min on 4 vCPUs (AMD EPYC 7R43).", "r²SCAN relaxation, 9 runs (spin-polarised): from 15 s (12 atoms, 288 k-points, 6 steps) to 2.1 min (24 atoms, 135 k-points, 7 steps) on 16 vCPUs, summing to 12 min.", "r²SCAN single point, 22 runs (12 atoms): from 16 s (243 k-points, light settings) to 90 s (75 k-points, spin-polarised) on 4 vCPUs (Intel Xeon), summing to 18 min.", "r²SCAN single point, 57 runs (spin-polarised): from 9 s (24 atoms, 144 k-points, light settings) to 4.3 min (24 atoms, 400 k-points) on 16 vCPUs, summing to 44 min.", "r²SCAN single point with band energies (24 atoms, 288 k-points, bands at 214 k-points, spin-polarised): 3.8 min on 16 vCPUs (Intel Xeon).", "Together these used 18 vCPU-hours."]}}